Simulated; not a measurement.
{"formula": "C4H6Cl4Cu4N4", "space_group": "P2_1/c", "property": "electric field gradients and quadrupole couplings", "method": {"name": "r²SCAN+rVV10", "program": "dft", "known_error": "In our tests on 74 crystals, 83 quadrupole couplings of various elements lay typically 10% from the measured ones, and within 25% four times in five, though small ones can be far off."}, "notes": ["The gradients are for atoms at rest. Vzz is the tensor's principal value of largest size. A coupling is the size of eQVzz/h, for the isotope's tabulated quadrupole moment Q (Stone, IAEA, INDC(NDS)-0833, 2021). A site's number counts its element's sites in the structure's order.", "Our tests had no ²H, and no ¹⁴N in a molecule. Where water or a CH₃, NH₃ or NH₄ group turns, a measured coupling is an average, and can be far smaller.", "The remaining notes are on the crystal's structure and ground state.", "r²SCAN binds monovalent Cu in halides too weakly against divalent Cu and the metal, by 0.3 to 0.5 eV for each Cu atom in our tests against measurement. So it makes the real CuCl, CuBr and CuI unstable, and halides with less Cu too stable.", "r²SCAN+rVV10 puts Cu's and Ag's filled d levels too high, so such a compound's gap is typically 0.6 to 1.1 eV too narrow, and can close."], "caution": "Some of these results are doubtful; see the notes after them.", "values": {"sites": {"Cu1": {"Vzz_1e21_V_per_m2": -4.8, "asymmetry": 0.8, "Vzz_axis": "towards a neighbouring N", "isotope": "63Cu", "quadrupole_coupling_size_MHz": 25.6, "highest_NQR_line_MHz": 14.1}, "Cu2": {"Vzz_1e21_V_per_m2": 4.29, "asymmetry": 0.62, "Vzz_axis": "at 78° to its shortest bond (to N)", "isotope": "63Cu", "quadrupole_coupling_size_MHz": 22.8, "highest_NQR_line_MHz": 12.1}, "C1": {"Vzz_1e21_V_per_m2": 1.32, "asymmetry": 0.26}, "C2": {"Vzz_1e21_V_per_m2": 2.78, "asymmetry": 0.84}, "N1": {"Vzz_1e21_V_per_m2": -6.45, "asymmetry": 0.86, "isotope": "14N", "quadrupole_coupling_size_MHz": 3.19, "highest_NQR_line_MHz": 3.08}, "N2": {"Vzz_1e21_V_per_m2": -6.6, "asymmetry": 0.81, "isotope": "14N", "quadrupole_coupling_size_MHz": 3.26, "highest_NQR_line_MHz": 3.11}, "H1": {"Vzz_1e21_V_per_m2": 2.72, "asymmetry": 0.04, "isotope": "2H", "quadrupole_coupling_size_MHz": 0.188, "highest_NQR_line_MHz": 0.142}, "H2": {"Vzz_1e21_V_per_m2": 2.76, "asymmetry": 0.04, "isotope": "2H", "quadrupole_coupling_size_MHz": 0.191, "highest_NQR_line_MHz": 0.145}, "H3": {"Vzz_1e21_V_per_m2": 2.79, "asymmetry": 0.06, "isotope": "2H", "quadrupole_coupling_size_MHz": 0.193, "highest_NQR_line_MHz": 0.147}, "Cl1": {"Vzz_1e21_V_per_m2": -10.3, "asymmetry": 0.38, "isotope": "35Cl", "quadrupole_coupling_size_MHz": 20.3, "highest_NQR_line_MHz": 10.4}, "Cl2": {"Vzz_1e21_V_per_m2": -6.82, "asymmetry": 0.94, "isotope": "35Cl", "quadrupole_coupling_size_MHz": 13.5, "highest_NQR_line_MHz": 7.66}}}, "structure": {"cell": {"a": 6.801, "b": 6.106, "c": 13.474, "beta": 97.95}, "sites": [["Cu", "4e", 0.1032, 0.0949, 0.3389], ["Cu", "4e", 0.1721, 0.1468, 0.0493], ["C", "4e", 0.3987, 0.7083, 0.3417], ["C", "4e", 0.4566, 0.6339, 0.9241], ["N", "4e", 0.3384, 0.0389, 0.4308], ["N", "4e", 0.3815, 0.1763, 0.5103], ["H", "4e", 0.2579, 0.632, 0.3527], ["H", "4e", 0.375, 0.7101, 0.7689], ["H", "4e", 0.511, 0.5811, 0.3412], ["Cl", "4e", 0.1176, 0.1946, 0.7024], ["Cl", "4e", 0.1259, 0.7168, 0.5681]], "relaxed_in": "r²SCAN+rVV10", "starting_structure": "a measured one from the Crystallography Open Database"}, "ground_state": {"method": "r²SCAN+rVV10", "program": "dft", "energy_above_hull_meV_per_atom": 222, "magnetic_order": "none"}, "notes_on_the_results": {"notes": ["By Löwdin's projections, Cu1's d orbitals hold 9.74 electrons, and dxy + dx²−y² − (dxz + dyz)/2 − dz² is +0.08, with z along the axis of Vzz; Cu2's d orbitals hold 9.73 electrons, and dxy + dx²−y² − (dxz + dyz)/2 − dz² is +0.05, with z along the axis of Vzz. These counts move charge from anions to cations, so they compare only between sites with like neighbours, and to about 0.03 electron. A positive imbalance makes Vzz more positive, but uneven p orbitals, which aren't counted, often outweigh it.", "Where the asymmetry is near 1, Vzz's sign and axis say little."]}, "run_times": {"this_property": ["r²SCAN+rVV10 single point with electric field gradients (44 atoms, 72 k-points): 34 s on 16 vCPUs (AMD EPYC).", "r²SCAN+rVV10 single point (44 atoms, 72 k-points): 43 s on 16 vCPUs (AMD EPYC).", "Together these used 21 vCPU-minutes."]}}